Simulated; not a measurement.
{"step": "SiHCl3* → SiCl3* + H*", "covered_by": "PF3*, 6 in the cell, or 3.8 a nm²", "face": "IrSi(011)", "about": "Part of a network of reactions for the thermal atomic layer deposition of IrSi on itself. The slab was cut from the crystal at rev-vdW-DF2's lattice (a = 5.556, b = 3.295, c = 6.265 Å), and is 7.4 Å thick, with its lowest 50% of atoms held and Si outermost. In rev-vdW-DF2 it had the lowest surface energy, by only 1 to 3%, of 38 endings of 9 low-index faces that aren't polar, each in its smallest cell, at chemical potentials midway between those of the film's equilibria with its two neighbouring solids. In rev-vdW-DF2's tests of this slab with Cl, CO and an adatom, a finer k-mesh than the energies' moved an energy of adsorption by up to 0.03 eV (1.6%), and more held layers by 0.07 eV (4.1%), where the percentages are of those energies' mean size.", "method": "Plane-wave PAW DFT in our DFT code. rev-vdW-DF2 made the structures and vibrations, from starts that learned potentials proposed, and r²SCAN+rVV10, optB88-vdW and RPBE are single points on those structures. optB88-vdW is close kin to rev-vdW-DF2, so their agreement shows little. RPBE has no dispersion, so it binds large fragments too weakly, to the slab and to each other. A star marks what is adsorbed. Energies are electronic, with no zero-point energy unless they say so. PET-MAD ran with D3 dispersion. The slab is Ir48Si48, with its lowest 48 atoms held, in a cell of 1.57 nm² by 25 Å, with a dipole correction. Its k-mesh is 2×2 shifted for structures and 2×2 shifted for energies, which are extrapolated from a Gaussian smearing of 0.2 eV. Each energy had a search for lower electronic states. rev-vdW-DF2's also tested for a magnet, and the other methods have spin only where it found one. In a bond or a structure the slab's atoms are marked (s) and the layer's (l), and z is from the slab's highest atom under the layer alone. Atoms count as bonded within 1.22 times the sum of their covalent radii plus 0.1 Å, and hollows of different stacking aren't told apart. Wavenumbers are with the slab held still, so by the reduced mass the stretch of a bond to one of its atoms is too low, by up to about half where that atom is much the lighter. The layer is held still too, so the stretch of a heavy atom's bond to one of its light atoms can be several times too low. The layer's copies are spectators, and whatever the equation names is added to them. Every structure has that same count, which stay whole on the slab but are arranged anew, and its energy is taken against the layer alone, as its own search arranged it, which needn't be the lowest way. What is added can squeeze the spectators into the rest of a small cell, which can cost more than on a wide face at this coverage. Only a metal atom that is added, bare or in a complex, may bond to spectators, and not if one of its ligands is their like. Any other bond to one counts as another species, and so as another step. Whether such a layer would form, or last at a process's temperature, isn't tested here. Each reactant and product is at its lowest found, in a cell of its own with the whole layer. But SiHCl3* was sought by landing the free molecule, so a lower form may lie behind a barrier. A path may pass through such a form, and the values still count from the given one.", "the_layer_alone_in_rev-vdW-DF2": {"copies_by_their_bonds": {"P to 1 Ir": 6}}, "search": "The learned potential PET-MAD began 18 scans and 40 guesses with the bonds half made, tried tops in 112 further arrangements of the spectators, and refined the lowest. DFT tried 2 of its lowest paths, and a lower one may exist. Moves between sites, of the spectators too, are taken to be faster than the step.", "known_errors": ["Against 15 barriers of small molecules on Ru, Rh, Ir and NiAl, derived from measurements (three are those of functionals that match molecular beams, one of them RPBE), the mean absolute error was 0.41 eV (46% of the mean size) in rev-vdW-DF2, 0.50 (55%) in r²SCAN+rVV10, 0.35 (39%) in optB88-vdW and 0.16 (18%) in RPBE. On average rev-vdW-DF2 put the 7 from the gas 0.56 eV (77%) too low, the 5 splittings on the surface 0.29 eV (31%) too low and the 3 recombinations 0.28 eV (22%) too high. In rev-vdW-DF2, 29 differences between them of over 0.2 eV (0.87 on average) were 58% off, and 86% had the right sign. So rev-vdW-DF2 missed our pass mark (0.2 eV and 25%, with differences under 50% off and 85% right in sign). RPBE met it. Trends between faces are barely tested. No measured case had a halogen, a precursor or a large ligand, or was on Mo or a silicide.", "That check is of clean faces. Among spectators only two values were checked, water's binding among O on Ru and CO's barrier to burning among O on Rh (with 0.44 of a layer, against the measured 0.5), and the mean absolute error was 0.18 eV (20% of the mean size) in rev-vdW-DF2, 0.33 (37%) in r²SCAN+rVV10, 0.18 (21%) in optB88-vdW and 0.27 (30%) in RPBE. These are too few for a pass.", "A lower arrangement may exist. A fragment that is no step's reactant has seldom had such a start.", "Of 161 random states and tops on covered faces, a search twice as long from another seed found one lower by over 0.1 eV for 29 (18%), by 1.12 eV at most, and only a higher one for 25. It found one for 1 of the 2 that had none.", "In 14 random cases with no spin in the narrower cells, VASP's r²SCAN+rVV10 gave the saddles' heights over their two ends within 0.008 eV of this program's on average (1.0% of their mean size), and 0.04 eV at worst."], "outcome": "The top is a saddle that was converged on DFT's forces, with a negative curvature along its mode. DFT relaxations from its two sides gave the structures before and after it. Those could stop at 0.05 eV/Å, so either may be a shelf and no true minimum.", "top_above_the_reactants_eV": {"covered": {"rev-vdW-DF2": 0.34, "r²SCAN+rVV10": 0.22, "optB88-vdW": 0.41, "RPBE": 1.38, "range": "1.16 eV, 197% of their mean size (0.19 eV without RPBE)"}, "clean": {"rev-vdW-DF2": 0.04, "r²SCAN+rVV10": 0.02, "optB88-vdW": 0.09, "RPBE": 0.15}}, "top_above_the_free_molecule_eV": {"covered": {"rev-vdW-DF2": -0.01, "r²SCAN+rVV10": -0.17, "optB88-vdW": -0.1, "RPBE": 1.57, "range": "1.74 eV, 376% of their mean size (0.16 eV without RPBE)", "signs": "differ, but only by RPBE's"}, "clean": {"rev-vdW-DF2": -0.43, "r²SCAN+rVV10": -0.52, "optB88-vdW": -0.46, "RPBE": 0.4}}, "rise_of_the_top_from_the_clean_face_eV": {"rev-vdW-DF2": 0.43, "r²SCAN+rVV10": 0.35, "optB88-vdW": 0.36, "RPBE": 1.17, "range": "0.82 eV, 142% of their mean size (0.08 eV without RPBE)", "signs": "agree"}, "rates": {"about": "By transition-state theory, at kT/h over the highest in free energy of the top and the two sides, with no tunnelling, diffusion or count of equivalent paths. Where two fragments meet, a constant is per site, and is to be multiplied by both coverages. The adsorbate's atoms vibrate harmonically on a rigid slab, with imaginary modes and those under 50 cm⁻¹ raised to that, which understates the entropy of what is loosely bound. They leave out the layer's own vibrations and the entropy of its arrangements. The products apart have no energy here, so no rise to them is counted.", "°C": [200, 300, 400], "forward": {"rev-vdW-DF2_zero_point_change_to_the_top_eV": -0.04, "rev-vdW-DF2_prefactor_over_the_top_at_300_°C_per_s": "1.4e+11", "log10_rate_constant_per_s": {"rev-vdW-DF2": [8.0, 8.6, 9.0], "r²SCAN+rVV10": [9.2, 9.6, 9.8], "optB88-vdW": [7.3, 8.0, 8.4], "RPBE": [-3.0, -0.6, 1.2], "range": [12.2, 10.2, 8.6], "range_without_RPBE": [1.9, 1.6, 1.4]}}, "from_the_gas": {"about": "Of an ideal gas that is trapped at every collision, and then either leaves or takes this step, on 15 sites a nm². It assumes a free way to where the path begins, which may be a ready hole in the layer, so the real chance may be orders of magnitude lower.", "collisions_per_site_and_s_at_10_Pa": [6900.0, 6300.0, 5800.0], "log10_chance_per_collision_if_the_way_in_is_free": {"rev-vdW-DF2": [-4.9, -4.8, -4.7], "r²SCAN+rVV10": [-3.1, -3.3, -3.4], "optB88-vdW": [-3.9, -4.0, -4.0], "RPBE": [-21.7, -18.7, -16.5], "range": [18.6, 15.4, 13.1], "range_without_RPBE": [1.8, 1.5, 1.3]}}}, "in_rev-vdW-DF2": {"apart": {"SiHCl3*": "it lies clear of the slab"}, "along_the_path": {"before": {"eV_against_the_top_on_the_structures_mesh": -0.27, "parting_Si2–H3_Å": 1.48, "bonded": "it lies clear of the slab"}, "top": {"eV_against_the_top_on_the_structures_mesh": 0.0, "parting_Si2–H3_Å": 1.61, "bonded": "Si to 1 Ir; H to 1 Ir"}, "after": {"eV_against_the_top_on_the_structures_mesh": -0.74, "parting_Si2–H3_Å": 2.47, "bonded": "Cl to 1 Si; Si to 1 Ir; H to 2 Ir"}}, "at_the_top": {"bonds_to_the_slab_Å": {"Si2–Ir(s)": [2.9], "H3–Ir(s)": [1.82]}, "own_bonds_Å": {"Cl1–Si2": 2.08, "Si2–H3": 1.61, "Si2–Cl4": 2.05, "Si2–Cl5": 2.06}, "bader_charge_e": 0.04, "bader_charges_e": {"Cl1": -0.69, "Si2": 2.59, "H3": -0.48, "Cl4": -0.69, "Cl5": -0.69}, "work_function_eV": {"the_layer_alone": 5.29, "with_it": 5.21}, "wavenumbers_cm-1": "91i 63 74 93 109 113 179 185 213 401 456 524 545 1231 1345", "to_the_nearest_spectators_Å": ["Cl5–F(l) 2.96", "Cl1–F(l) 3.01", "Cl1–F(l) 3.04"], "structure_Å": "Cl1 0.00 0.00 2.69; Si2 2.01 0.50 2.45; H3 2.78 0.02 1.13; Cl4 2.98 -0.55 3.92; Cl5 2.17 2.48 3.01; Ir(s) 2.25 0.81 -0.42; F(l) 1.77 5.41 3.02; F(l) -0.97 2.85 2.59; F(l) 1.19 -2.80 2.65"}}, "notes": ["In RPBE the reactant lies above the free molecule at this structure, so barriers and rates from that state mean little there."], "run_times": ["a search for a fragment's layers with the learned potential PET-MAD (144 atoms): 4,819 s on 16 vCPUs (AMD EPYC).", "anneals by molecular dynamics, and relaxations with a learned potential, and not DFT (120 atoms): 139 s on one shared H100.", "relaxations with a learned potential, and not DFT (120 atoms): 2 s on one shared H100.", "rev-vdW-DF2 relaxation of a slab in our DFT code, 5 runs (120 atoms): 153 to 512 s each on 16 vCPUs (AMD EPYC, Intel Xeon).", "rev-vdW-DF2 single point on a slab in our DFT code, with a search for lower electronic states, 3 runs (120 to 125 atoms): 32 to 525 s each on 16 vCPUs (AMD EPYC, Intel Xeon).", "a search for a fragment's poses with the learned potential PET-MAD (101 atoms): 462 s on 16 vCPUs (AMD EPYC).", "a search for a step's saddles with the learned potential PET-MAD, 2 runs (101 to 125 atoms): 835 to 2,798 s each on 16 vCPUs (AMD EPYC, Intel Xeon).", "a search for a fragment's poses among spectators with the learned potential PET-MAD (125 atoms): 908 s on 16 vCPUs (Intel Xeon).", "rev-vdW-DF2 search for a saddle and its ends in our DFT code, with the learned potential PET-MAD choosing the steps (125 atoms): 705 s on 16 vCPUs (AMD EPYC).", "r²SCAN+rVV10 single point on a slab in our DFT code, with a search for lower electronic states, 2 runs (120 to 125 atoms): 251 to 282 s each on 16 vCPUs (AMD EPYC, Intel Xeon).", "optB88-vdW single point on a slab in our DFT code, with a search for lower electronic states, 2 runs (120 to 125 atoms): 62 to 157 s each on 16 vCPUs (AMD EPYC, Intel Xeon).", "RPBE single point on a slab in our DFT code, with a search for lower electronic states, 2 runs (120 to 125 atoms): 22 to 48 s each on 16 vCPUs (AMD EPYC).", "rev-vdW-DF2 force constants of an adsorbate by finite differences in our DFT code (125 atoms): 926 s on 16 vCPUs (Intel Xeon)."]}